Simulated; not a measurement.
{"material": "amorphous Hf₆₇La₃₃ oxynitride with 36% N", "family": "amorphous high-κ oxides", "design": {"base": "Hf", "second": "La", "second_percent": 33, "third": null, "third_percent": 0, "fourth": null, "fourth_percent": 0, "nitrogen": 36}, "nominal_atomic_percent": {"Hf": 26.22, "La": 12.92, "N": 21.91, "O": 38.95}, "method": "One cell of this glass, which learned potentials quenched from the melt and DFT then relaxed. One cell's values scatter about the glass's. Springs kept the hot anions from pairing. So fast a quench leaves more disorder than a real glass has, and the composition may really crystallise or unmix. VASP then calculated the cells in r²SCAN+rVV10 at one k-point, without spin. A cell counts as relaxed if no force is over 0.15 eV/Å. A learned potential proposes how the ions follow a strain or a field, and directions in which it slides are pinned. That can leave one cell's modulus a fifth too high. The moduli are Voigt's averages, an upper bound. Neighbours are counted within 1.32 times the cation's usual distance to its three nearest anions, and their means are over the cations. The mean bond length averages each kind of bond's median. The formation energy is from the elements' crystals and molecules, whose runs had their own cutoff and k-meshes, with no correction. The electrons' responses are plain r²SCAN's. The spectrum is of independent electrons on a finer mesh, with the empty bands raised by HSE06's shift. Tauc's line is fitted where α is 30,000 to 200,000 per cm, and no gap is given where it ends well below the cells' lowest transitions. The index is at 633 nm, from ε∞ in a finite field, with that spectrum's dispersion.", "check_against_measurements": {"summary": "Against measurements on dense films and bulk glasses of oxides and oxynitrides, this method's mean error, and its root-mean-square error in a change, were: density 1% low and 5% (45 cases); Young's modulus 18% low and 21% (29 cases); index 1% high and 3% (34 cases); dielectric constant κ 3% low and 37% (76 cases); Tauc gap 13% low and 23% (31 cases, and 1 with no value). Over amorphous materials of all sorts, they were 1% high and 2% for 50 bond lengths, and 1% high and 13% for 53 coordination numbers. No formation energy or thermal conductivity was compared.", "properties": {"density": {"bar": "met", "least_change_taken_as_resolved": "12%"}, "Young's modulus": {"bar": "missed, with an error in a change of 21% (23% among films), against a bar of 11% and 64% for predicting no change", "least_change_taken_as_resolved": "26%"}, "refractive index": {"bar": "missed, with an error in a change of 4.1% among films, against a bar of 3.5% and 19% for predicting no change", "least_change_taken_as_resolved": "7%"}, "dielectric constant κ": {"bar": "missed, with an error in a change of 37% (45% among films), against a bar of 15% and 90% for predicting no change", "least_change_taken_as_resolved": "57%"}, "Tauc gap": {"bar": "missed, with an error in a change of 23%, against a bar of 9% and 39% for predicting no change", "least_change_taken_as_resolved": "26%"}, "mean bond length": {"bar": "missed, with an error in a change of 2.7% among films, against a bar of 2% and 22% for predicting no change", "least_change_taken_as_resolved": "4%"}, "mean coordination number": {"bar": "missed, with an error in a change of 13% (15% among films), against a bar of 10% and 69% for predicting no change", "least_change_taken_as_resolved": "17%"}}}, "known_limit": "In the comparison with measurements, five of nine films with much La or Zr had a calculated κ of 1.6 to 1.8 times the measured one, though two of LaLuO₃ had a third too little. So a rise in κ that comes from adding either may not be real.", "atoms_in_the_cell": {"Hf": 25, "La": 13, "N": 21, "O": 38}, "density_g_per_cm3": 7.983, "youngs_modulus_gpa": 113.395, "mean_coordination": 5.684, "mean_bond_length_angstrom": 2.246, "formation_energy_ev_per_atom": -2.948, "static_dielectric_constant": 22.932, "refractive_index": 2.263, "tauc_gap_ev": 3.463, "bulk_modulus_gpa": 106.479, "shear_modulus_gpa": 42.871, "electronic_dielectric_constant": 4.851, "hse06_gap_between_levels_at_gamma_ev": 3.382, "failures": [], "structure_from_the_learned_potential": {"cubic_cell_side_angstrom": 11.415, "positions_angstrom": {"Hf": [[3.035, 8.631, 1.163], [9.273, 2.44, 3.249], [1.553, 1.522, 9.347], [4.502, 10.132, 10.033], [8.457, 4.472, 11.289], [6.097, 3.407, 1.607], [11.398, 6.932, 0.048], [7.24, 1.83, 9.294], [4.021, 3.21, 4.357], [10.333, 3.823, 8.798], [2.768, 6.838, 9.319], [8.386, 1.154, 0.793], [1.508, 9.726, 9.145], [6.374, 1.08, 3.746], [7.29, 5.679, 8.768], [1.074, 3.227, 3.768], [9.814, 1.591, 6.228], [10.096, 4.946, 5.511], [5.511, 6.675, 11.061], [7.595, 7.418, 6.154], [8.58, 10.461, 4.599], [11.372, 3.695, 0.548], [4.798, 6.161, 6.834], [6.332, 9.609, 1.659], [10.099, 0.118, 8.887]], "La": [[4.352, 0.848, 7.291], [1.478, 6.575, 3.268], [1.962, 4.328, 7.019], [2.794, 0.817, 1.6], [10.886, 9.971, 1.747], [4.622, 9.434, 4.508], [5.233, 6.139, 3.333], [10.705, 7.932, 7.57], [6.862, 3.404, 6.079], [8.294, 8.706, 10.357], [1.202, 11.353, 5.244], [8.833, 6.823, 2.61], [4.231, 3.591, 9.973]], "N": [[8.29, 3.846, 9.232], [7.492, 6.323, 10.736], [7.397, 2.005, 2.339], [10.396, 5.108, 10.635], [9.805, 7.942, 0.657], [5.529, 7.421, 5.369], [9.906, 9.566, 8.935], [10.885, 2.322, 4.598], [0.945, 7.733, 9.689], [11.247, 1.693, 7.84], [6.653, 10.537, 3.554], [4.224, 4.451, 5.985], [5.155, 6.079, 9.113], [9.595, 3.018, 1.076], [9.348, 6.822, 5.301], [1.131, 8.124, 1.476], [2.347, 2.13, 4.8], [8.16, 1.328, 4.808], [6.822, 5.557, 6.795], [5.655, 8.853, 11.141], [6.81, 2.596, 11.207]], "O": [[9.229, 3.546, 6.705], [0.927, 9.645, 7.31], [2.884, 4.622, 3.342], [0.609, 4.981, 4.872], [7.788, 10.585, 0.687], [9.115, 4.411, 3.844], [8.268, 7.359, 8.134], [7.733, 9.419, 5.996], [0.284, 5.451, 1.629], [0.456, 11.299, 10.036], [9.7, 0.571, 2.278], [9.454, 9.152, 3.353], [8.462, 1.014, 7.788], [6.659, 7.74, 2.283], [5.764, 0.135, 9.288], [1.118, 2.574, 1.872], [2.908, 10.251, 11.293], [5.814, 2.684, 8.17], [4.658, 2.006, 2.54], [3.511, 7.696, 2.979], [3.498, 8.831, 8.932], [2.888, 2.488, 8.147], [2.405, 4.881, 9.403], [2.835, 11.322, 8.849], [2.815, 1.958, 10.912], [4.382, 10.09, 2.076], [5.903, 3.976, 3.711], [10.224, 11.048, 5.686], [1.4, 10.854, 2.965], [11.05, 5.219, 7.525], [2.803, 6.579, 7.281], [3.418, 10.754, 5.77], [8.958, 0.929, 10.281], [7.478, 4.909, 1.669], [3.422, 7.123, 11.318], [5.26, 1.746, 5.301], [4.958, 4.909, 0.629], [0.219, 2.848, 10.153]]}}, "structure_relaxed_by_dft": {"cubic_cell_side_angstrom": 11.425, "positions_angstrom": {"Hf": [[3.117, 8.668, 1.158], [9.387, 2.296, 3.129], [1.442, 1.571, 9.358], [4.459, 10.186, 10.048], [8.41, 4.411, 11.223], [6.125, 3.316, 1.621], [0.021, 7.008, 0.064], [7.147, 1.779, 9.262], [4.044, 3.163, 4.344], [10.378, 3.93, 8.823], [2.757, 6.867, 9.307], [8.42, 1.12, 0.645], [1.485, 9.76, 9.089], [6.485, 0.984, 3.763], [7.249, 5.704, 8.766], [1.037, 3.174, 3.83], [9.852, 1.794, 6.246], [10.111, 5.07, 5.437], [5.465, 6.672, 11.091], [7.536, 7.38, 6.112], [8.678, 10.532, 4.948], [11.359, 3.763, 0.566], [4.756, 6.144, 6.829], [6.385, 9.573, 1.747], [9.975, 0.023, 8.609]], "La": [[4.191, 0.909, 7.25], [1.596, 6.513, 3.219], [1.931, 4.343, 7.017], [2.818, 0.847, 1.609], [10.965, 9.979, 1.875], [4.56, 9.461, 4.538], [5.324, 6.096, 3.317], [10.635, 7.968, 7.574], [6.804, 3.335, 6.204], [8.286, 8.704, 10.45], [1.059, 11.284, 5.185], [8.916, 6.515, 2.457], [4.147, 3.596, 10.014]], "N": [[8.304, 3.877, 9.158], [7.452, 6.304, 10.769], [7.462, 1.89, 2.289], [10.353, 5.182, 10.674], [9.853, 7.996, 0.736], [5.505, 7.443, 5.371], [9.823, 9.521, 8.966], [10.977, 1.967, 4.53], [0.918, 7.795, 9.676], [11.18, 2.023, 7.902], [6.819, 10.424, 3.699], [4.2, 4.42, 5.984], [5.094, 6.119, 9.124], [9.581, 2.99, 0.94], [9.164, 6.79, 5.021], [1.21, 8.136, 1.48], [2.358, 2.129, 4.868], [8.25, 1.292, 4.792], [6.764, 5.533, 6.799], [5.543, 8.866, 11.253], [6.838, 2.595, 11.191]], "O": [[9.162, 3.687, 6.484], [0.88, 9.635, 7.257], [2.935, 4.548, 3.297], [0.655, 4.955, 4.89], [7.815, 10.536, 0.754], [9.645, 4.309, 3.623], [8.282, 7.294, 8.102], [7.87, 9.342, 6.248], [0.246, 5.532, 1.632], [0.314, 11.331, 9.789], [9.881, 0.634, 1.998], [10.188, 9.709, 3.987], [8.294, 1.268, 7.659], [6.769, 7.683, 2.275], [5.725, 0.138, 9.26], [1.069, 2.63, 1.904], [2.904, 10.325, 11.358], [5.672, 2.719, 8.248], [4.7, 1.987, 2.539], [3.613, 7.69, 2.945], [3.469, 8.865, 8.954], [2.782, 2.503, 8.162], [2.359, 4.92, 9.41], [2.81, 11.361, 8.902], [2.755, 1.958, 10.931], [4.455, 10.148, 2.155], [5.971, 3.926, 3.745], [10.094, 11.171, 6.419], [1.525, 10.869, 2.953], [10.992, 5.328, 7.464], [2.771, 6.59, 7.269], [3.29, 10.738, 5.796], [8.793, 0.704, 10.109], [7.519, 4.81, 1.696], [3.374, 7.104, 11.322], [5.289, 1.654, 5.276], [4.997, 4.899, 0.681], [0.301, 3.002, 10.203]]}}, "run_times": ["melt and quench on the learned potential PET-MAD-S 1.6 (with VASP's single points, to correct its pressure), 6 runs (97 to 102 atoms): 4,824 to 8,253 s each on 4 vCPUs (AMD EPYC, Intel Xeon).", "r²SCAN+rVV10 relaxation in VASP, 6 runs (97 to 102 atoms): 701 to 2,723 s each on 16 vCPUs (AMD EPYC).", "r²SCAN response to a field in VASP, 4 runs (97 to 102 atoms): 2,261 to 4,122 s each on 16 vCPUs (AMD EPYC, Intel Xeon).", "r²SCAN+rVV10 force constants in VASP, 4 runs (97 to 102 atoms): 931 to 3,068 s each on 16 vCPUs (AMD EPYC).", "r²SCAN+rVV10 elastic constants in VASP, 6 runs (97 to 102 atoms): 1,279 to 4,248 s each on 16 vCPUs (AMD EPYC, Intel Xeon).", "HSE06 levels in VASP, 4 runs (97 to 102 atoms): 360 to 654 s each on 16 vCPUs (AMD EPYC).", "r²SCAN optical spectrum in VASP, 4 runs (97 to 102 atoms): 1,147 to 1,685 s each on 16 vCPUs (AMD EPYC)."]}